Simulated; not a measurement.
{"material": "amorphous Nb₀.₉La₀.₁O₂.₄ on GaN", "family": "amorphous insulators on GaN and silicon carbide", "design": {"channel": "GaN", "host": "Nb", "guest": "La", "share": 0.1, "nitrogen": 0}, "what": "one cell of amorphous Nb₀.₉La₀.₁O₂.₄", "formula": "La3Nb27O72", "method": "Quenched from the melt with the learned potential PET-MAD, which also gave the vibrations, and relaxed with its cell in r²SCAN (our DFT code). The gap with vibrations is from one snapshot, so its difference from the gap at rest is noisy. A gap is at Γ. It passes over one filled level for every 20 anions, and up to as many empty ones that are spread over fewer than ten atoms. The number of empty levels that are passed over is 0 in r²SCAN, 0 in HSE06, and in dielectric-dependent PBE0 0 at rest and 3 in the snapshot. So those four gaps may not all end on the same level. With no empty level passed over in each, and the same filled ones, the gaps would be 3.51, 4.54, 5.30 and 4.80 eV. Our DFT code is version 0.2.0, and VASP is version 6.6.1, in our patched build r10. PET-MAD gives forces in two ways, as the gradient of its energy and by a quicker direct prediction, which needn't agree with it. This cell was quenched with the gradient, and the glasses in the method's own check against measurements with the direct forces. The optical permittivity is from r²SCAN in VASP.", "check_against_measurements": {"summary": "Barriers for holes were compared with 18 photoemission values from three groups, mostly of simple oxides on GaN. A change of insulator within one group's values was 0.63 eV off, against 1.03 eV for predicting no change, but among the metal oxides alone it was hardly better than predicting no change. Barriers for electrons failed the same check (1.6 eV off, no better than no change), and oxynitrides, the interface's own dipole and the other properties are unchecked.", "properties": {"barrier for holes": {"bar": "missed, with an error in a change of 0.63 eV, where 0.5 was allowed and predicting no change gives 1.03", "least_change_taken_as_resolved": "0.65 eV"}}, "failed": {"barrier for electrons": "an error in a change of 1.63 eV, against a bar of 0.50 and 1.60 for predicting no change"}}, "known_limit": "Against 12 measured cases on GaN and SiC, ten of this method's conduction edges were within about 0.8 eV, as often high as low. MgO's was about 3 eV too low, and that of an oxide of Al and Ti 1.5 eV too high. So a change in the barrier for electrons between insulators was no better than predicting none.", "caveats": ["By our own rule, a cell is partly crystallised if its cations' strongest Bragg peak is over half a perfect crystal's. Glassy ones have 0.15 to 0.4 of it, and some lie between.", "The hybrid's gaps of these glasses can miss those of real films by about 2 eV either way. Silica's is 9.9 eV against a measured 8.9 (Afanas'ev and Stesmans, 2000), and MgO's barriers on GaN are 2.3 eV for holes and 0.1 for electrons, against a measured 1.2 and 2.8 (Supardan and colleagues, 2019)."], "quench_ps": 14.4, "partly_crystallised": false, "density_g_cm3": 3.901, "optical_permittivity_zz": 3.993, "gap_ev": {"r2scan": 3.511, "hse06": 4.538, "dielectric_dependent_pbe0": 5.304, "dielectric_dependent_pbe0_with_vibrations": 5.206}, "cations": {"La": {"anions_around": 6.333, "median_bond_angstrom": 2.47}, "Nb": {"anions_around": 5.407, "median_bond_angstrom": 1.941}}, "largest_force_left_ev_angstrom": 0.049, "structure_from_learned_potential": {"lattice_angstrom": [[12.133, 0.0, 0.0], [0.0, 12.133, 0.0], [0.0, 0.0, 12.133]], "sites_fractional": [["La", 0.6035, 0.2398, 0.314], ["O", 0.2657, 0.5968, 0.8724], ["Nb", 0.6283, 0.0008, 0.0793], ["O", 0.9059, 0.2522, 0.4218], ["Nb", 0.2319, 0.9238, 0.1766], ["O", 0.7209, 0.6505, 0.9053], ["O", 0.2469, 0.4137, 0.2942], ["Nb", 0.871, 0.337, 0.7727], ["O", 0.3446, 0.2826, 0.1339], ["O", 0.6547, 0.5613, 0.2605], ["O", 0.01, 0.2827, 0.8297], ["Nb", 0.4618, 0.2876, 0.0287], ["O", 0.6661, 0.915, 0.545], ["O", 0.5253, 0.7066, 0.5217], ["O", 0.3917, 0.5935, 0.3663], ["Nb", 0.1611, 0.2502, 0.8334], ["Nb", 0.6242, 0.6999, 0.1588], ["Nb", 0.5849, 0.0666, 0.569], ["La", 0.1466, 0.6844, 0.9863], ["Nb", 0.1026, 0.1501, 0.1125], ["O", 0.0258, 0.7863, 0.4706], ["O", 0.0914, 0.9938, 0.4312], ["O", 0.8807, 0.6443, 0.3074], ["O", 0.1543, 0.2256, 0.3875], ["O", 0.24, 0.8522, 0.9073], ["O", 0.6498, 0.8503, 0.1169], ["O", 0.1702, 0.3331, 0.6922], ["O", 0.9611, 0.4422, 0.2872], ["O", 0.8844, 0.038, 0.4637], ["Nb", 0.8957, 0.3971, 0.4655], ["O", 0.7722, 0.6483, 0.1173], ["O", 0.794, 0.8194, 0.3888], ["Nb", 0.7714, 0.9687, 0.3952], ["Nb", 0.0211, 0.1286, 0.4198], ["O", 0.1056, 0.9847, 0.1118], ["O", 0.7968, 0.0029, 0.2474], ["O", 0.8571, 0.4683, 0.0987], ["Nb", 0.1714, 0.855, 0.4676], ["Nb", 0.8519, 0.1324, 0.1649], ["O", 0.5837, 0.2154, 0.5318], ["Nb", 0.8159, 0.5257, 0.2432], ["O", 0.3822, 0.4386, 0.7116], ["O", 0.2864, 0.1905, 0.5578], ["Nb", 0.1554, 0.3049, 0.543], ["O", 0.4424, 0.0207, 0.5625], ["O", 0.2301, 0.705, 0.4903], ["O", 0.3557, 0.947, 0.0826], ["O", 0.7745, 0.4315, 0.3715], ["O", 0.4646, 0.8008, 0.9007], ["Nb", 0.256, 0.5651, 0.417], ["O", 0.6139, 0.0684, 0.7204], ["O", 0.5713, 0.257, 0.8948], ["O", 0.1226, 0.2963, 0.174], ["O", 0.8583, 0.372, 0.6181], ["O", 0.9903, 0.1222, 0.2569], ["Nb", 0.309, 0.0687, 0.6501], ["O", 0.4056, 0.2498, 0.3576], ["O", 0.5448, 0.4608, 0.4458], ["O", 0.9601, 0.6488, 0.9531], ["Nb", 0.1039, 0.4547, 0.2249], ["Nb", 0.3691, 0.9183, 0.923], ["O", 0.2351, 0.9386, 0.5861], ["O", 0.7056, 0.6431, 0.471], ["O", 0.5485, 0.007, 0.9455], ["O", 0.2449, 0.8845, 0.3341], ["O", 0.1402, 0.5847, 0.3163], ["O", 0.3839, 0.9989, 0.7884], ["O", 0.2544, 0.358, 0.89], ["Nb", 0.5619, 0.6047, 0.4026], ["O", 0.568, 0.2933, 0.1314], ["Nb", 0.573, 0.6871, 0.8723], ["La", 0.4388, 0.3389, 0.5638], ["O", 0.202, 0.1217, 0.7545], ["Nb", 0.2806, 0.2565, 0.2733], ["O", 0.5439, 0.6568, 0.0399], ["Nb", 0.8903, 0.7033, 0.4657], ["O", 0.7759, 0.2436, 0.2196], ["O", 0.565, 0.077, 0.1872], ["O", 0.4259, 0.1898, 0.7145], ["Nb", 0.662, 0.762, 0.582], ["O", 0.4415, 0.4319, 0.9784], ["O", 0.5411, 0.7259, 0.2843], ["Nb", 0.5108, 0.1353, 0.8336], ["O", 0.2318, 0.1099, 0.2168], ["O", 0.0563, 0.4067, 0.4869], ["O", 0.7603, 0.0707, 0.0461], ["O", 0.6451, 0.0642, 0.4084], ["O", 0.9572, 0.1762, 0.0574], ["O", 0.27, 0.4349, 0.5076], ["O", 0.4002, 0.1571, 0.9508], ["Nb", 0.8375, 0.5716, 0.9791], ["O", 0.1133, 0.525, 0.0959], ["O", 0.2018, 0.784, 0.1384], ["Nb", 0.3567, 0.4794, 0.8517], ["O", 0.1618, 0.1684, 0.9733], ["O", 0.5013, 0.5705, 0.8248], ["O", 0.8371, 0.4587, 0.8664], ["O", 0.0525, 0.1878, 0.5653], ["O", 0.9207, 0.5625, 0.5046], ["O", 0.6204, 0.75, 0.7305], ["O", 0.7796, 0.2339, 0.796], ["O", 0.8213, 0.7507, 0.5995]]}, "structure_after_r2scan": {"lattice_angstrom": [[12.419, -0.15, 0.021], [-0.15, 11.6, -0.051], [0.021, -0.051, 12.051]], "sites_fractional": [["La", 0.6253, 0.2903, 0.3339], ["O", 0.2766, 0.6011, 0.8961], ["Nb", 0.641, 0.0116, 0.0624], ["O", 0.906, 0.2458, 0.4115], ["Nb", 0.2395, 0.9154, 0.1854], ["O", 0.7145, 0.6546, 0.9075], ["O", 0.2514, 0.4144, 0.2926], ["Nb", 0.873, 0.3301, 0.7695], ["O", 0.3569, 0.2468, 0.1421], ["O", 0.6632, 0.5619, 0.2634], ["O", 0.9941, 0.2527, 0.8352], ["Nb", 0.4851, 0.267, 0.0578], ["O", 0.6579, 0.9215, 0.5277], ["O", 0.523, 0.7071, 0.5262], ["O", 0.3926, 0.5928, 0.3764], ["Nb", 0.1446, 0.2395, 0.8418], ["Nb", 0.6309, 0.7021, 0.1605], ["Nb", 0.5808, 0.0796, 0.5569], ["La", 0.1428, 0.6989, 0.9822], ["Nb", 0.1005, 0.1339, 0.1179], ["O", 0.023, 0.7828, 0.475], ["O", 0.0897, 0.9839, 0.4201], ["O", 0.8875, 0.6467, 0.3054], ["O", 0.1525, 0.2213, 0.3887], ["O", 0.2397, 0.878, 0.9141], ["O", 0.6467, 0.8622, 0.1248], ["O", 0.1416, 0.3348, 0.6991], ["O", 0.9639, 0.4393, 0.2776], ["O", 0.8808, 0.0285, 0.4539], ["Nb", 0.9078, 0.3965, 0.4623], ["O", 0.7748, 0.6565, 0.1182], ["O", 0.7858, 0.8185, 0.3731], ["Nb", 0.7621, 0.9737, 0.3856], ["Nb", 0.0217, 0.1227, 0.4145], ["O", 0.1111, 0.9655, 0.1134], ["O", 0.7775, 0.0223, 0.2368], ["O", 0.8592, 0.474, 0.0884], ["Nb", 0.1708, 0.8486, 0.4707], ["Nb", 0.8524, 0.1497, 0.1572], ["O", 0.5914, 0.2383, 0.5404], ["Nb", 0.8208, 0.5263, 0.237], ["O", 0.3597, 0.4393, 0.7197], ["O", 0.2812, 0.2019, 0.5702], ["Nb", 0.153, 0.3017, 0.552], ["O", 0.4374, 0.0422, 0.5453], ["O", 0.2223, 0.6961, 0.4982], ["O", 0.3639, 0.9368, 0.097], ["O", 0.7821, 0.43, 0.3711], ["O", 0.4554, 0.7969, 0.9078], ["Nb", 0.2555, 0.5583, 0.4137], ["O", 0.6124, 0.0618, 0.7086], ["O", 0.5795, 0.231, 0.9217], ["O", 0.1357, 0.2888, 0.1733], ["O", 0.8726, 0.3618, 0.6136], ["O", 0.9855, 0.1135, 0.2496], ["Nb", 0.3152, 0.0637, 0.657], ["O", 0.4023, 0.2509, 0.3689], ["O", 0.5473, 0.4521, 0.4341], ["O", 0.9544, 0.672, 0.9521], ["Nb", 0.1056, 0.4532, 0.2187], ["Nb", 0.3732, 0.9318, 0.9323], ["O", 0.2329, 0.9379, 0.5892], ["O", 0.6993, 0.6437, 0.4778], ["O", 0.5753, 0.9853, 0.9274], ["O", 0.253, 0.8737, 0.3432], ["O", 0.1448, 0.5871, 0.3099], ["O", 0.3963, 0.9838, 0.769], ["O", 0.2252, 0.3616, 0.897], ["Nb", 0.5611, 0.6095, 0.4021], ["O", 0.5625, 0.3476, 0.1572], ["Nb", 0.5659, 0.6882, 0.8776], ["La", 0.4326, 0.344, 0.5684], ["O", 0.2107, 0.119, 0.7593], ["Nb", 0.2844, 0.2502, 0.2805], ["O", 0.5479, 0.6527, 0.0464], ["Nb", 0.8849, 0.7125, 0.4652], ["O", 0.7793, 0.2707, 0.2029], ["O", 0.5582, 0.1174, 0.1322], ["O", 0.4337, 0.1967, 0.721], ["Nb", 0.6582, 0.7678, 0.5858], ["O", 0.4304, 0.3879, 0.973], ["O", 0.5447, 0.727, 0.288], ["Nb", 0.5183, 0.1234, 0.8271], ["O", 0.2259, 0.0944, 0.2277], ["O", 0.0617, 0.4105, 0.4784], ["O", 0.7729, 0.0837, 0.0308], ["O", 0.6463, 0.0873, 0.403], ["O", 0.9659, 0.1829, 0.0564], ["O", 0.2663, 0.4314, 0.5121], ["O", 0.405, 0.1056, 0.9427], ["Nb", 0.837, 0.582, 0.9704], ["O", 0.1084, 0.5241, 0.0887], ["O", 0.2077, 0.7678, 0.1459], ["Nb", 0.3482, 0.4695, 0.8649], ["O", 0.1591, 0.1508, 0.9755], ["O", 0.4987, 0.5588, 0.8379], ["O", 0.8503, 0.4666, 0.8545], ["O", 0.0457, 0.1781, 0.563], ["O", 0.9103, 0.5676, 0.51], ["O", 0.6152, 0.7516, 0.7333], ["O", 0.7632, 0.2418, 0.7882], ["O", 0.8146, 0.7706, 0.5957]]}, "run_times": ["r²SCAN and HSE06 on the channel's crystal in our DFT code (4 atoms): 11 s on 16 vCPUs (Intel Xeon).", "melt and quench of the insulator on the channel with PET-MAD, 10 runs (279 atoms): 1,283 to 3,893 s each on 16 vCPUs (AMD EPYC).", "r²SCAN relaxation of the stack in our DFT code, 10 runs (369 atoms): 440 to 789 s each on 16 vCPUs (AMD EPYC, Intel Xeon).", "melt, quench and vibrations of the glass with PET-MAD, on its energy's gradient, 6 runs (102 atoms): 3,290 to 3,600 s each on 4 vCPUs (AMD EPYC).", "r²SCAN relaxation of the glass in our DFT code, 6 runs (102 atoms): 202 to 603 s each on 16 vCPUs (AMD EPYC, Intel Xeon).", "levels of the glass in our DFT code, once with HSE06 and twice with dielectric-dependent PBE0, 6 runs (102 atoms): 276 to 390 s each on 16 vCPUs (AMD EPYC)."]}